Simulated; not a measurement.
{"formula": "BaLaGaSe4", "space_group": "P2_1/m", "property": "electronic permittivity and Born charges", "method": {"name": "HSE06 perturbation theory, with the ions held, on the structure from r²SCAN+rVV10", "program": "dft", "known_error": "In our tests of HSE06 on 19 crystals without moments, the electronic permittivity was typically 2% from the measured one, and at worst 35% too low."}, "notes": ["The indices and the reflectance, at normal incidence, hold well below the gap and above the vibrations, and the polarisability is by Clausius and Mossotti's relation. A single permittivity is a mean over directions, and the single index and the reflectance follow from the mean electronic permittivity. The principal indices are listed lowest first, and the birefringence is their spread.", "Tensors have x along a and y in the plane of a and b, and a Born tensor is that of the atom at its site's listed position, with a row for each direction of the field. An element's sites are numbered in the structure's order.", "The remaining notes are on the crystal's structure and ground state.", "The gap in r²SCAN+rVV10 is typically 20 to 30% too narrow, by our tests."], "caution": "Some of these results are doubtful; see the notes after them.", "structure": {"cell": {"a": 6.893, "b": 6.963, "c": 8.813, "beta": 108.02}, "sites": [["Ba", "2e", 0.2458, 0.25, 0.437], ["La", "2e", 0.2677, 0.25, 0.9431], ["Ga", "2e", 0.7225, 0.25, 0.8134], ["Se", "2e", 0.915, 0.25, 0.631], ["Se", "2e", 0.9238, 0.25, 0.0869], ["Se", "4f", 0.4877, 0.5116, 0.7649]], "relaxed_in": "r²SCAN+rVV10", "starting_structure": "a calculated one from the Alexandria database"}, "values": {"electronic_permittivity": 5.96, "refractive_index": 2.44, "principal_refractive_indices": [2.38, 2.46, 2.484], "birefringence": 0.104, "reflectance_below_the_gap": 0.176, "electronic_polarisability_Å3_per_formula_unit": 29.9, "electronic_permittivity_tensor": [[6.14, 0, -0.13], [0, 6.05, 0], [-0.13, 0, 5.7]], "born_charges_e": [{"site": "Ba", "mean": 3.02, "tensor": [[2.6, 0, -0.05], [0, 2.57, 0], [-0.26, 0, 3.88]]}, {"site": "La", "mean": 3.79, "tensor": [[4.53, 0, -0.35], [0, 3.69, 0], [0.03, 0, 3.15]]}, {"site": "Ga", "mean": 2.19, "tensor": [[2.52, 0, 0.05], [0, 2.1, 0], [-0.2, 0, 1.95]]}, {"site": "Se1", "mean": -2.3, "tensor": [[-2.8, 0, 0.29], [0, -1.67, 0], [0.49, 0, -2.45]]}, {"site": "Se2", "mean": -2.31, "tensor": [[-2.51, 0, -0.25], [0, -1.99, 0], [-0.33, 0, -2.43]]}, {"site": "Se3", "mean": -2.19, "tensor": [[-2.17, -0.3, 0.15], [-0.19, -2.35, -0.19], [0.14, -0.16, -2.05]]}]}, "ground_state": {"method": "r²SCAN+rVV10", "program": "dft", "energy_above_hull_meV_per_atom": 15, "magnetic_order": "none"}, "notes_on_the_results": {"notes": ["Those differ slightly, which adds to the error of any difference between the runs, and can by itself fail a check.", "The field's first k-mesh was too coarse, so HSE06's response is from a finer one.", "The structure's stability wasn't tested in HSE06. In r²SCAN+rVV10 a vibration at Γ is imaginary, at 43i cm⁻¹."]}, "run_times": {"this_property": ["HSE06 single point (14 atoms, 18 k-points): 26 s on 16 vCPUs (AMD EPYC).", "HSE06 DFPT permittivity and Born charges with their ground state (14 atoms, 18 k-points): 17 min on 32 vCPUs (AMD EPYC).", "r²SCAN DFPT permittivity and Born charges with their ground state (14 atoms, 18 k-points): 1.9 min on 16 vCPUs (AMD EPYC).", "r²SCAN DFPT permittivity and Born charges with their ground state (14 atoms, 36 k-points, 120-point k-mesh for the density and further k-points of its own for the field's response): 2.1 min on 16 vCPUs (AMD EPYC).", "HSE06 DFPT permittivity and Born charges with their ground state (14 atoms, 54 k-points, further k-points of its own for the field's response): 4.2 min on 32 vCPUs (AMD EPYC).", "Together these used 12 vCPU-hours."]}}